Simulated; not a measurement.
{"formula": "Zn2PN3", "space_group": "Cmc2_1", "property": "relaxed structure and ground state", "method": {"name": "r²SCAN-L", "program": "VASP 6.6.1", "in_general": "The crystal is relaxed with density functional theory in VASP, a plane-wave PAW code, using r²SCAN-L, a meta-GGA functional that takes the density's Laplacian in place of the orbitals' kinetic energy, with spin. DFT starts from a learned potential's guess (PET-MAD or PET-OMat) where that lies near the starting structure, and from the starting structure too where the guess goes far. A few collinear magnetic orders are tried wherever a moment survives, and the relaxation keeps the starting symmetry unless such an order lowers it. All this is at 0 K, for perfectly ordered crystals, without zero-point energy, spin–orbit coupling, a Hubbard U or long-range dispersion forces. VASP gives the energies, forces and stresses, and our own optimiser moves the atoms and the cell, with the stress corrected for the finite cutoff. With moments it converges badly in VASP at these settings. In our tests on 16 small magnets a tenth of its runs failed, and only four crystals had a result after four or more hours on 16 CPUs. Four elements that it doesn't take here converged in it to energies that seem too low by over 0.1 eV per atom, and a compound could do the same.", "caveats": ["In our tests this functional took one or more elements, which it isn't run on, to energies that seem too low by over 0.1 eV per atom. A compound could do the same."]}, "structure": {"cell": {"a": 9.349, "b": 5.465, "c": 4.952}, "sites": [["Zn", "8b", 0.1647, 0.1587, 0], ["P", "4a", 0, 0.3405, 0.486], ["N", "4a", 0, 0.3806, 0.8328], ["N", "8b", 0.1445, 0.1964, 0.4036]], "relaxed_in": "r²SCAN-L", "starting_structure": "a calculated one from the Materials Project", "before_relaxation": {"space_group": "Cmc2_1", "cell": {"a": 9.332, "b": 5.45, "c": 4.93}, "sites": [["Zn", "8b", 0.1648, 0.1592, 0], ["P", "4a", 0, 0.3404, 0.4871], ["N", "4a", 0, 0.3821, 0.8326], ["N", "8b", 0.1441, 0.1962, 0.4048]]}}, "values": {"volume_Å3_per_atom": 10.54, "density_g_per_cm3": 5.35, "formation_energy_eV_per_atom": -0.442, "band_gap_eV": 2.74, "least_direct_gap_eV": 3.46, "magnetic_order": "none"}, "notes_on_the_results": {"notes": ["Relaxed Zn₂PN₃: space group Cmc2_1, 12 atoms in the primitive cell, 10.54 Å³ per atom, 5.35 g/cm³", "Neighbours: Zn has 4 N (2 at 2.01, 1 at 2.02 and 1 at 2.13 Å) [ZnN₄ tetrahedron, angles 105 to 114°]. P has 4 N (2 at 1.62, 1 at 1.70 and 1 at 1.73 Å). N1 has 2 P at 1.70 and 1.73 Å (124° apart) and 2 Zn at 2.13 Å. N2 has 1 P at 1.62 Å and 3 Zn (2 at 2.01 and 1 at 2.02 Å). The shortest Zn–Zn distance is 3.02 Å.", "Formation energy: −0.442 eV per atom, from hcp Zn (space group P6_3/mmc), black P (space group Cmce; measured enthalpies usually start from red P or else from white P, which lies higher) and N₂ molecules.", "Magnetism: no moments survive from a start with parallel spins.", "Band gap (r²SCAN-L): 2.74 eV, indirect, from a point near k = (1, 0.32, 0) to Γ. The least direct gap is 3.46 eV, at Γ. Here k is in the reciprocal axes of the conventional cell."]}, "run_times": {"this_calculation": ["VASP, r²SCAN-L single point, 2 runs (12 atoms): 2.5 min (48 k-points, spin-polarised, light settings) and 3.6 min (144 k-points) on 4 vCPUs (AMD EPYC).", "The learned potential PET-OMat, finite-difference Hessian to precondition DFT's relaxation (12 atoms): 9 s on 4 vCPUs (Intel Xeon).", "VASP, r²SCAN-L relaxation (12 atoms, 48 k-points, 3 steps): 2.0 min on 16 vCPUs (AMD EPYC).", "VASP, r²SCAN-L single point with band energies (12 atoms, 72 k-points, bands at 135 k-points): 3.5 min on 16 vCPUs (AMD EPYC).", "Together these used 1.9 vCPU-hours."]}}